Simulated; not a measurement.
{"formula": "LaAsO4", "space_group": "I4_1/a", "property": "surface energy and band edges", "of": {"face": "(1 1 2)", "termination": "O, with O at 0.64 Å, O at 0.79 Å and O at 1.36 Å beneath it as cut"}, "method": {"name": "r²SCAN on a slab, with HSE06 for the band edges that are marked so", "program": "dft", "known_error": "In our tests on ten faces, ionisation energies were on average 0.4 eV off in HSE06 and 0.8 in r²SCAN, and up to 1.1 and 1.7 too low (MgO), and seven faces' affinities 0.3 and 0.4 eV off on average, and up to 0.9 and 1.2; the surface energy is untested."}, "notes": ["The band edges are the crystal's own, and leave out the face's states in the gap.", "The cut parts a slightly buckled plane of atoms, and a face that ends in the whole plane can have very different values.", "The cut breaks 7.8 La–O (2.51 to 2.54 Å) and 3.9 As–O (1.70 Å) bonds per nm², for the two new faces together.", "The slab is bare and stoichiometric. A learned potential (PET-OMat) chose its cut and starting positions, from which r²SCAN relaxed it, with its middle held. A reconstruction may have been missed.", "The remaining notes are on the crystal's structure and ground state.", "A real form can lie above another if it is made at high pressure or temperature. DFT can also misrank two forms, as r²SCAN puts rutile above anatase, and hcp Co above bcc.", "The gap in r²SCAN is typically 20 to 30% too narrow, by our tests."], "caution": "Some of these results are doubtful; see the notes after them.", "structure": {"origin_choice": 2, "cell": {"a": 5.189, "c": 11.881}, "sites": [["La", "4a", 0, 0.25, 0.125], ["As", "4b", 0, 0.25, 0.625], ["O", "16f", 0.129, 0.0061, 0.7014]], "relaxed_in": "r²SCAN", "starting_structure": "a calculated one from the Materials Project", "slab": {"atoms": 72, "thickness_A": 18.7, "surface_cell": {"a": 6.98, "b": 7.34, "gamma": 90.0}}}, "values": {"surface_energy_J_per_m2": 0.89, "ionisation_energy_eV": 7.45, "electron_affinity_eV": 2.5, "ionisation_energy_hse06_eV": 8.28, "electron_affinity_hse06_eV": 2.0, "gap_at_face_eV": 4.52, "filled_surface_states_above_valence_top_eV": 0.43, "tensile_surface_stress_averaged_over_directions_N_per_m": 2.1, "outer_atoms_move_out_from_slab_middle_A": {"O": -0.24}}, "ground_state": {"method": "r²SCAN", "program": "dft", "energy_above_hull_meV_per_atom": 8, "magnetic_order": "none"}, "notes_on_the_results": {"notes": ["Relaxing forms new As–O bonds of 1.74 Å in place of severed ones.", "It moves O atoms by up to 2.7 Å, so the values are of a face that has rearranged, and may no longer end as it was cut.", "The remaining notes are on the crystal's structure and ground state.", "The crystal lies 8 meV per atom above another structure of this formula, one from the Materials Project in space group P2_1/c."]}, "run_times": {"this_property": ["The learned potential PET-OMat, first guess at the structure, which DFT may not use (12 atoms): 12 s on 4 vCPUs (Intel Xeon).", "The learned potential PET-OMat, screening and relaxations of candidate slabs, 3 runs (at most 128 atoms): from 88 s (1 face) to 9.1 min (13 faces) on 16 vCPUs (Intel Xeon), summing to 13 min.", "r²SCAN relaxation in a fixed cell, 6 runs (cell with vacuum): from 15 s (24 atoms, 16 k-points, 5 steps) to 47 s (72 atoms, 9 k-points, 7 steps) on 16 vCPUs (AMD EPYC), summing to 2.8 min.", "r²SCAN single point, 6 runs: from 9 s (12 atoms, 80 k-points) to 25 s (36 atoms, 6 k-points, cell with vacuum) on 4 vCPUs (AMD EPYC), summing to 91 s.", "r²SCAN single point, 6 runs (cell with vacuum): from 13 s (48 atoms, 9 k-points) to 34 s (36 atoms, 12 k-points) on 16 vCPUs, summing to 2.0 min.", "r²SCAN single point with band energies, 3 runs (cell with vacuum): from 41 s (36 atoms, 16 k-points, bands at 38 k-points) to 2.0 min (60 atoms, 12 k-points, bands at 29 k-points) on 16 vCPUs, summing to 3.6 min.", "r²SCAN single point with band energies, 2 runs (12 atoms, bands at 1 k-point): 7 s (32 k-points) and 9 s (4×4×4 k-mesh) on 4 vCPUs (AMD EPYC).", "HSE06 single point with band energies (12 atoms, 32 k-points, bands at 4 k-points): 9 s on 16 vCPUs (AMD EPYC).", "HSE06 single point, 3 runs (cell with vacuum): from 3.1 min (24 atoms, 9 k-points) to 22 min (48 atoms, 4 k-points) on 16 vCPUs (AMD EPYC), summing to 31 min.", "Together these used 14 vCPU-hours.", "These runs were for 3 cuts of its faces together."]}}